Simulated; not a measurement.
{"formula": "Y4GeSi3", "space_group": "Pmm2", "property": "surface energy and work function", "of": {"face": "(0 0 1)", "terminations": ["Y, with Si at 0.66 Å, Si at 2.26 Å, Y at 2.95 Å, Y at 5.27 Å and Si at 5.91 Å beneath it as cut", "Y, with Ge at 0.65 Å beneath it as cut"]}, "method": {"name": "r²SCAN on a slab", "program": "dft", "known_error": "In our r²SCAN tests, work functions were 0.2 eV too low on average and up to 0.7 (37 faces of 16 crystals), and five elements' mean surface energies within 21% of measurement; compounds' are untested."}, "notes": ["The surface stress is rough: in our test on one face of a metal, it went from 0.8 to 1.9 N/m with the mesh and the thickness.", "The cut breaks 24.1 Y–Y (3.72 Å), 6.0 Y–Ge (2.99 Å) and 6.0 Y–Si (3.00 Å) bonds per nm², for the two new faces together.", "The slab's two sides differ, so its energy and stress are their means, and any pair of numbers is in the order of the terminations.", "The slab is bare and stoichiometric. A learned potential (PET-OMat) chose its cut and starting positions, from which r²SCAN relaxed it, with its middle held. A reconstruction may have been missed, and no other thickness was tried."], "values": {"mean_surface_energy_J_per_m2": 1.05, "work_function_eV": [2.27, 2.39], "mean_tensile_surface_stress_averaged_over_directions_N_per_m": 1.2, "outer_atoms_move_out_from_slab_middle_A": [{"Y": -0.08}, {"Y": -0.12}]}, "structure": {"cell": {"a": 3.865, "b": 4.291, "c": 10.597}, "sites": [["Y", "1a", 0, 0, 0], ["Y", "1b", 0, 0.5, 0.497], ["Y", "1c", 0.5, 0, 0.2782], ["Y", "1d", 0.5, 0.5, 0.7791], ["Ge", "1a", 0, 0, 0.718], ["Si", "1b", 0, 0.5, 0.2137], ["Si", "1c", 0.5, 0, 0.558], ["Si", "1d", 0.5, 0.5, 0.0622]], "relaxed_in": "r²SCAN", "starting_structure": "a guess, made by putting other elements into another crystal's structure, and relaxing or resizing it with learned potentials", "slab": {"atoms": 8, "thickness_A": 10.6, "surface_cell": {"a": 3.86, "b": 4.29, "gamma": 90.0}}}, "ground_state": {"method": "r²SCAN", "program": "dft", "energy_above_hull_meV_per_atom": 5, "magnetic_order": "none"}, "notes_on_the_results": {"notes": ["Another cut of this face gives 1.1 J/m², as the mean of its two sides."]}, "run_times": {"this_property": ["The learned potential PET-OMat, first guess at the structure, which DFT may not use (8 atoms): 8 s on 4 vCPUs (Intel Xeon).", "The learned potential PET-OMat, screening and relaxations of candidate slabs, 3 runs (at most 112 atoms): from 17 s (1 face) to 2.0 min (13 faces) on 16 vCPUs (AMD EPYC), summing to 2.8 min.", "r²SCAN relaxation in a fixed cell, 4 runs (cell with vacuum): from 9 s (8 atoms, 90 k-points, 4 steps) to 30 s (24 atoms, 36 k-points, 5 steps) on 16 vCPUs (AMD EPYC), summing to 81 s.", "r²SCAN single point, 2 runs (8 atoms, 182 k-points, cell with vacuum): 23 to 25 s each on 4 vCPUs (AMD EPYC).", "r²SCAN single point, 5 runs: from 12 s (8 atoms, 1,274 k-points) to 31 s (24 atoms, 84 k-points, cell with vacuum) on 16 vCPUs (AMD EPYC), summing to 1.7 min.", "Together these used 97 vCPU-minutes.", "These runs were for 4 cuts of its faces together."]}}